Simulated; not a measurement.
{"formula": "C16H16N6O12", "space_group": "P-1", "property": "effective masses", "method": {"name": "r²SCAN+rVV10 without spin–orbit coupling or phonons, as the bare bands' conductivity masses, averaged over each edge's carriers at 300 K", "program": "The DFT code and BoltzTraP2 26.3.1"}, "notes": ["A carrier's mass is the harmonic mean over directions.", "The distance to the next band is the least at one k-point, among the states within 0.1 eV of the edge.", "A density-of-states mass gives the effective density of states at 300 K, and can lie under the conductivity mass where a band isn't parabolic.", "Values are capped at 50 mₑ. A heavier mass is only rough, and the interpolation's noise can make it far too light.", "Coordinates of k are in the reciprocal axes of the conventional cell.", "The remaining notes are on the crystal's structure and ground state.", "In a crystal of molecules, the gap in r²SCAN+rVV10 was typically 35 to 45% narrower than by G₀W₀ in our tests."], "caution": "Some of these results are doubtful; see the notes after them.", "structure": {"cell": {"a": 6.453, "b": 7.677, "c": 10.39, "alpha": 94.96, "beta": 107.49, "gamma": 97.6}, "sites": [["C", "2i", 0.0053, 0.4342, 0.0508], ["C", "2i", 0.1305, 0.9739, 0.2823], ["C", "2i", 0.2052, 0.8505, 0.5052], ["C", "2i", 0.217, 0.9974, 0.4364], ["C", "2i", 0.2814, 0.8756, 0.6464], ["C", "2i", 0.3061, 0.1655, 0.5087], ["C", "2i", 0.3722, 0.0402, 0.7219], ["C", "2i", 0.3833, 0.1826, 0.6499], ["H", "2i", 0.0694, 0.5004, 0.1552], ["H", "2i", 0.0788, 0.2392, 0.9312], ["H", "2i", 0.1572, 0.6414, 0.9645], ["H", "2i", 0.1489, 0.2145, 0.1004], ["H", "2i", 0.1377, 0.7195, 0.4489], ["H", "2i", 0.3065, 0.368, 0.0493], ["H", "2i", 0.3133, 0.2801, 0.4552], ["H", "2i", 0.433, 0.0566, 0.8317], ["O", "2i", 0.0949, 0.8174, 0.2243], ["O", "2i", 0.1, 0.1115, 0.2277], ["O", "2i", 0.1434, 0.5874, 0.6594], ["O", "2i", 0.3797, 0.7427, 0.8409], ["O", "2i", 0.4467, 0.5289, 0.3311], ["O", "2i", 0.4973, 0.6243, 0.1507], ["N", "2i", 0.1487, 0.3053, 0.0314], ["N", "2i", 0.2662, 0.7236, 0.7207], ["N", "2i", 0.4865, 0.356, 0.7278]], "relaxed_in": "r²SCAN+rVV10", "starting_structure": "a measured one from the Crystallography Open Database"}, "values": {"electron_mass_mₑ": 3.7, "electron_masses_by_direction_mₑ": {"at 5° from [110]": 1.9, "at 16° from [1−10]": 4.5, "at 7° from the normal to the ab plane": 14}, "electron_density_of_states_mass_mₑ": 3.7, "effective_density_of_conduction_states_at_300_K_per_cm3": 1.8e+20, "conduction_bottom_at": "zone-boundary point k = (0, 0, 0.5)", "distance_to_the_next_conduction_band_eV": 0.28, "hole_mass_mₑ": "over 50", "hole_masses_by_direction_mₑ": {"at 11° from [111]": "over 50", "at 13° from [1−11]": "over 50", "at 10° from a": "over 50"}, "hole_density_of_states_mass_mₑ": 24, "effective_density_of_valence_states_at_300_K_per_cm3": 3e+21, "valence_top_at": "near k = (0.01, 0.23, −0.22)", "distance_to_the_next_valence_band_eV": 0.0}, "ground_state": {"method": "r²SCAN+rVV10", "program": "dft", "energy_above_hull_meV_per_atom": 425, "magnetic_order": "none"}, "notes_on_the_results": {"notes": ["Holes, whose edge lies at a point near k = (0.01, 0.23, −0.22): 66 mₑ at 11° from [111], 79 at 13° from [1−11] and 440 at 10° from a, with a harmonic mean of 100. Their density-of-states mass, with all bands and valleys, is 24.4 mₑ. At the edge's own wavevector, the next band lies 0.06 eV lower. Among the states within 0.1 eV of the edge, that vertical distance falls to zero.", "HSE06 puts the valence top near k = (0, 0.33, −0.33), so the holes' masses may differ from these.", "The remaining notes are on the crystal's structure and ground state.", "Its volume ends 6% smaller than in the measured structure from which it began. The calculation leaves out thermal and zero-point expansion."], "on_the_method": {"known_error": "We have no test on crystals of molecules or on bands as narrow as its electrons' and holes', whose masses depend strongly on the functional, and whose real carriers often hop as small polarons."}}, "run_times": {"this_property": ["r²SCAN+rVV10 single point with band energies, 6 runs (50 atoms, 24 k-points): from 8 s (bands at 7 k-points) to 59 s (bands at 320 k-points) on 16 vCPUs, summing to 3.3 min.", "BoltzTraP2, band interpolation and Boltzmann transport (50 atoms, 8 bands, 330 irreducible k-points): 6 s on 4 vCPUs (AMD EPYC).", "Together these used 53 vCPU-minutes."]}}